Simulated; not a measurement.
{"formula": "CePt2GeSi", "space_group": "P4/nmm", "property": "plasma frequency and Fermi velocity", "method": {"name": "r²SCAN", "program": "The DFT code and BoltzTraP2 26.3.1", "known_error": "In our tests on 28 metals, its plasma frequencies missed the measured ones by 13% in the median and were mostly too high, most of all in the magnets Fe and FeSn, at 1.7 and 2.6 times the measured."}, "notes": ["BoltzTraP2 interpolated the bands from 4800 irreducible k-points. The sums over the Fermi surface are at 300 K, without spin–orbit coupling. The plasma frequency is Drude's, unscreened. All electrons are taken to have one mean free path λ, which isn't calculated. Correlations that make electrons heavier are left out.", "These are the figures of the magnetic order that is given, and can change much with that order.", "Where Ce's 4f states lie at the Fermi level, their correlation can make the real velocity and plasma frequency far lower.", "The remaining notes are on the crystal's structure and ground state.", "r²SCAN leaves the 4f electron of trivalent Ce at the Fermi level, which can make an insulator a metal. A partly filled 4f shell has several states in r²SCAN, and a calculation can end in one that is up to 0.1 eV per atom above the lowest.", "r²SCAN can give a metal moments that are too large, or that the real one lacks, and can choose the wrong order."], "structure": {"origin_choice": 2, "cell": {"a": 4.332, "c": 9.834}, "sites": [["Ce", "2c", 0.25, 0.25, 0.2532], ["Pt", "2a", 0.75, 0.25, 0], ["Pt", "2c", 0.25, 0.25, 0.6331], ["Ge", "2b", 0.75, 0.25, 0.5], ["Si", "2c", 0.25, 0.25, 0.8758]], "relaxed_in": "r²SCAN", "starting_structure": "a calculated one from the Open Quantum Materials Database"}, "values": {"plasma_frequency_eV": 3.61, "rms_fermi_velocity_1e5_m_per_s": 3.86, "resistivity_times_mean_free_path_1e-16_ohm_m2": 16.6, "lowest_plasma_frequency_eV": 2.02, "highest_plasma_frequency_eV": 4.18, "resistivity_times_mean_free_path_along_best_axis_1e-16_ohm_m2": 12.8, "resistivity_times_mean_free_path_along_worst_axis_1e-16_ohm_m2": 40.4}, "ground_state": {"method": "r²SCAN", "program": "dft", "energy_above_hull_meV_per_atom": 0, "magnetic_order": "antiferromagnetic"}, "notes_on_the_results": {"notes": ["The plasma frequency is 4.18 eV in the ab plane and 2.02 along c, with a root mean square of 3.61. On their own k-mesh, these sums have 0.62 states per eV and atom at the Fermi level.", "The resistivity times λ is 12.8 × 10⁻¹⁶ Ω m² in the ab plane and 40.4 along c, with a harmonic mean of 16.6."]}, "run_times": {"this_property": ["r²SCAN single point with band energies, 26 runs (20 atoms, 256 k-points, spin-polarised): from 55 s (bands at 50 k-points) to 5.0 min (bands at 320 k-points) on 16 vCPUs (Intel Xeon), summing to 72 min.", "BoltzTraP2, band interpolation and Boltzmann transport, 5 runs (20 atoms, 22 bands): from 4 s (50 irreducible k-points) to 24 s (1,694 irreducible k-points) on 4 vCPUs (AMD EPYC), summing to 46 s.", "BoltzTraP2, band interpolation and Boltzmann transport (20 atoms, 22 bands, 4,800 irreducible k-points): 2.1 min on 32 vCPUs (AMD EPYC).", "Together these used 20 vCPU-hours."]}}